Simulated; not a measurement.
{"formula": "SrAl2SiO3N2", "space_group": "P2_12_12_1", "property": "phonon spectrum", "method": {"name": "harmonic phonons by finite displacements in r²SCAN", "program": "The DFT code for the forces and phonopy 4.13 for the interpolation, with our own scripts for the force constants and sums", "known_error": "In our tests of r²SCAN on insulators without moments, the highest optical frequency at Γ, without any longitudinal shift, was typically 1.3% from the measured one (91 crystals) and the entropy at 298 K 1.2% (62), with nine in ten within about 6 and 4%, but one soft polar mode was 30% too low."}, "notes": ["The force constants are from frozen waves at 8 distinct wavevectors, on a superlattice that is at least 9 Å across.", "The LO–TO splitting is from Born charges and ε∞ found by perturbation theory with r²SCAN.", "The optical frequencies at Γ are without the shift of the longitudinal modes.", "On a superlattice under 10 Å across the displacements may be off by 5% or more, since it has few of the long waves on which they rest.", "The sums over the modes are given whether or not the crystal survives to each temperature, and leave out anharmonicity and thermal expansion.", "An instability between the calculated wavevectors could be missed, as could a weak one to a uniform strain.", "The Debye temperature is that of a Debye spectrum with the same mean frequency, and can lie far from the usual one, which rests on the sound waves.", "The dispersion's lines are in the reciprocal axes of the conventional cell, and run from Γ up to the wave that doubles the primitive cell. A point with * is interpolated, which is least sure for the lowest branches, and can make a real mode imaginary. At ζ = 0 the longitudinal modes have their shift for that direction. On a superlattice under 10 Å across, a low mode with * can be off by half or more, as one was in our test of HfVGe. Only the lowest and the highest modes are listed, and … stands for the rest.", "Wavevectors q are in the reciprocal axes of the conventional cell.", "The remaining notes are on the crystal's structure and ground state.", "The gap in r²SCAN is typically 20 to 30% too narrow, by our tests."], "values": {"has_imaginary_modes": false, "highest_frequency_cm-1": 1036, "optical_frequencies_at_gamma_cm-1": [78, 79, 86, 88, 97, 98, 103, 107, 113, 119, 121, 129, 140, 144, 148, 159, 170, 175, 190, 200, 202, 208, 220, 220, 220, 239, 245, 261, 261, 263, 273, 285, 288, 298, 303, 317, 318, 321, 335, 343, 348, 353, 353, 356, 358, 366, 385, 399, 405, 426, 437, 437, 438, 452, 453, 468, 468, 471, 482, 491, 509, 516, 521, 542, 545, 596, 611, 618, 623, 631, 640, 650, 652, 660, 671, 672, 678, 751, 753, 767, 768, 773, 773, 788, 788, 804, 813, 837, 843, 874, 888, 891, 901, 917, 920, 928, 939, 941, 952, 968, 973, 976, 985, 996, 1007], "highest_longitudinal_frequency_at_gamma_cm-1": 1036, "frequencies_at_zone_boundary_cm-1": {"q = (0, 0, 1/2)": [54, 54, 58, 58, 88, 88, 96, 96, 105, 105, 108, 108, 124, 124, 131, 131, 143, 143, 170, 170, 185, 185, 199, 199, 204, 204, 213, 213, 241, 241, 264, 264, 279, 279, 291, 291, 300, 300, 316, 316, 323, 323, 344, 344, 353, 353, 371, 371, 382, 382, 401, 401, 420, 420, 443, 443, 446, 446, 463, 463, 490, 490, 512, 512, 518, 518, 540, 540, 608, 608, 617, 617, 637, 637, 663, 663, 666, 666, 676, 676, 752, 752, 768, 768, 773, 773, 791, 791, 809, 809, 845, 845, 890, 890, 906, 906, 924, 924, 940, 940, 957, 957, 973, 973, 984, 984, 1009, 1009], "q = (0, 1/2, 0)": [64, 64, 80, 80, 94, 94, 100, 100, 103, 103, 120, 120, 130, 130, 140, 140, 149, 149, 161, 161, 165, 165, 188, 188, 226, 226, 228, 228, 243, 243, 247, 247, 270, 270, 296, 296, 305, 305, 310, 310, 320, 320, 345, 345, 355, 355, 369, 369, 387, 387, 409, 409, 418, 418, 429, 429, 444, 444, 462, 462, 468, 468, 483, 483, 541, 541, 587, 587, 604, 604, 624, 624, 629, 629, 639, 639, 664, 664, 675, 675, 750, 750, 767, 767, 783, 783, 785, 785, 819, 819, 855, 855, 877, 877, 902, 902, 913, 913, 941, 941, 962, 962, 981, 981, 988, 988, 1017, 1017], "q = (0, 1/2, 1/2)": [78, 78, 85, 85, 92, 92, 94, 94, 107, 107, 116, 116, 130, 130, 133, 133, 150, 150, 160, 160, 176, 176, 194, 194, 217, 217, 227, 227, 243, 243, 250, 250, 264, 264, 279, 279, 311, 311, 312, 312, 334, 334, 340, 340, 364, 364, 378, 378, 385, 385, 386, 386, 421, 421, 432, 432, 453, 453, 453, 453, 473, 473, 479, 479, 540, 540, 588, 588, 603, 603, 623, 623, 626, 626, 650, 650, 662, 662, 673, 673, 751, 751, 766, 766, 782, 782, 784, 784, 821, 821, 845, 845, 891, 891, 897, 897, 912, 912, 940, 940, 968, 968, 974, 974, 995, 995, 1009, 1009], "q = (1/2, 0, 1/2)": [82, 82, 94, 94, 94, 94, 107, 107, 107, 107, 116, 116, 129, 129, 139, 139, 147, 147, 173, 173, 189, 189, 197, 197, 231, 231, 232, 232, 258, 258, 268, 268, 279, 279, 280, 280, 298, 298, 301, 301, 332, 332, 334, 334, 342, 342, 350, 350, 375, 375, 386, 386, 409, 409, 421, 421, 430, 430, 442, 442, 477, 477, 532, 532, 548, 548, 553, 553, 582, 582, 583, 583, 644, 644, 670, 670, 682, 682, 702, 702, 767, 767, 771, 771, 791, 791, 795, 795, 826, 826, 833, 833, 882, 882, 884, 884, 917, 917, 924, 924, 953, 953, 973, 973, 1004, 1004, 1013, 1013], "q = (1/2, 0, 0)": [83, 83, 88, 88, 94, 94, 100, 100, 110, 110, 116, 116, 126, 126, 147, 147, 169, 169, 170, 170, 182, 182, 197, 197, 213, 213, 237, 237, 251, 251, 271, 271, 283, 283, 285, 285, 296, 296, 304, 304, 319, 319, 338, 338, 346, 346, 357, 357, 367, 367, 390, 390, 414, 414, 417, 417, 433, 433, 441, 441, 476, 476, 528, 528, 537, 537, 558, 558, 586, 586, 592, 592, 638, 638, 668, 668, 684, 684, 702, 702, 766, 766, 772, 772, 791, 791, 795, 795, 824, 824, 837, 837, 879, 879, 890, 890, 909, 909, 927, 927, 954, 954, 973, 973, 1006, 1006, 1011, 1011], "q = (1/2, 1/2, 0)": [91, 91, 92, 92, 99, 99, 104, 104, 110, 110, 116, 116, 147, 147, 148, 148, 174, 174, 179, 179, 193, 193, 205, 205, 222, 222, 223, 223, 249, 249, 252, 252, 270, 270, 278, 278, 303, 303, 310, 310, 316, 316, 322, 322, 342, 342, 350, 350, 384, 384, 392, 392, 397, 397, 419, 419, 452, 452, 454, 454, 486, 486, 487, 487, 526, 526, 544, 544, 610, 610, 618, 618, 645, 645, 656, 656, 682, 682, 698, 698, 772, 772, 775, 775, 790, 790, 791, 791, 830, 830, 832, 832, 878, 878, 891, 891, 910, 910, 918, 918, 965, 965, 967, 967, 1010, 1010, 1010, 1010], "q = (1/2, 1/2, 1/2)": [91, 91, 91, 91, 100, 100, 100, 100, 112, 112, 112, 112, 155, 155, 155, 155, 164, 164, 164, 164, 208, 208, 208, 208, 218, 218, 218, 218, 251, 251, 251, 251, 285, 285, 285, 285, 298, 298, 298, 298, 316, 316, 316, 316, 342, 342, 342, 342, 387, 387, 387, 387, 421, 421, 421, 421, 447, 447, 447, 447, 480, 480, 480, 480, 540, 540, 540, 540, 616, 616, 616, 616, 645, 645, 645, 645, 693, 693, 693, 693, 773, 773, 773, 773, 790, 790, 790, 790, 830, 830, 830, 830, 884, 884, 884, 884, 915, 915, 915, 915, 966, 966, 966, 966, 1010, 1010, 1010, 1010]}, "dispersion_cm-1": {"(ζ, 0, 0)": {"ζ = 0": [0, 0, 0, 78, 86, 88, 92, 97, 98, 103, 107, 113, 119, 123, 129, 140, 144, "…", 973, 976, 976, 996, 1007, 1036], "ζ = 1/4*": [59, 71, 77, 87, 92, 92, 101, 101, 108, 110, 112, 117, 117, 127, 130, "…", 983, 990, 996, 1002, 1030], "ζ = 1/2": [83, 83, 88, 88, 94, 94, 100, 100, 110, 110, 116, 116, 126, 126, 147, 147, 169, 169, 170, 170, 182, 182, 197, 197, 213, 213, 237, 237, 251, 251, "…", 927, 927, 954, 954, 973, 973, 1006, 1006, 1011, 1011]}, "(0, ζ, 0)": {"ζ = 0": [0, 0, 0, 78, 79, 86, 88, 97, 98, 103, 107, 116, 121, 129, 140, 140, 144, "…", 976, 985, 996, 1006, 1028], "ζ = 1/4*": [40, 48, 72, 75, 81, 88, 96, 96, 102, 104, 113, 119, 122, 126, 138, 143, "…", 978, 981, 1001, 1005, 1025], "ζ = 1/2": [64, 64, 80, 80, 94, 94, 100, 100, 103, 103, 120, 120, 130, 130, 140, 140, 149, 149, 161, 161, 165, 165, 188, 188, 226, 226, 228, 228, 243, 243, "…", 941, 941, 962, 962, 981, 981, 988, 988, 1017, 1017]}, "(0, 0, ζ)": {"ζ = 0": [0, 0, 0, 78, 79, 87, 88, 97, 103, 107, 113, 117, 119, 121, 129, 142, 144, "…", 973, 985, 987, 1007, 1010], "ζ = 1/4*": [30, 31, 49, 71, 84, 85, 91, 100, 101, 106, 107, 115, 123, 125, 128, "…", 974, 985, 986, 1008, 1010], "ζ = 1/2": [54, 54, 58, 58, 88, 88, 96, 96, 105, 105, 108, 108, 124, 124, 131, 131, 143, 143, 170, 170, 185, 185, 199, 199, 204, 204, 213, 213, 241, 241, "…", 940, 940, 957, 957, 973, 973, 984, 984, 1009, 1009]}}, "density_of_states": {"bin_width_cm-1": 100, "percent_of_modes": [6, 15, 13, 13, 11, 6, 9, 8, 7, 9, 2]}, "mean_frequency_cm-1": 478, "mean_frequency_by_element_cm-1": {"Sr": 117, "Al": 480, "Si": 551, "O": 471, "N": 632}, "debye_temperature_of_the_mean_frequency_K": 918, "widest_gap_cm-1": 40, "branch_groups": [{"branches": 80, "range_cm-1": [0, 709], "kinetic_energy_percent": {"O": 33, "Al": 26, "Sr": 15, "N": 14, "Si": 11}}, {"branches": 20, "range_cm-1": [749, 941], "kinetic_energy_percent": {"N": 39, "O": 38, "Al": 15}}, {"branches": 8, "range_cm-1": [951, 1036], "kinetic_energy_percent": {"N": 58, "O": 21, "Si": 15}}], "zero_point_energy_meV_per_atom": 89.0, "vibrational_free_energy_meV_per_atom": {"50 K": 89, "100 K": 88, "200 K": 81, "298 K": 68, "600 K": -4, "1000 K": -150}, "vibrational_entropy_J_per_K_mol_atoms": {"50 K": 1.0, "100 K": 3.7, "200 K": 9.9, "298 K": 15.6, "600 K": 29.1, "1000 K": 40.8}, "isochoric_heat_capacity_J_per_K_mol_atoms": {"50 K": 2.3, "100 K": 6.1, "200 K": 12.1, "298 K": 16.2, "600 K": 21.8, "1000 K": 23.7}, "isochoric_specific_heat_at_298_K_J_per_g_K": 0.595, "mean_on_site_force_constant_N_per_m": {"Sr": 88, "Al": 444, "Si": 613, "O": 281, "N": 400}, "rms_displacement_along_one_axis_at_298_K_Å": {"Sr": 0.09, "Al": 0.064, "Si": 0.059, "O": 0.09, "N": 0.077}, "rms_displacement_along_one_axis_at_0_K_Å": {"Sr": 0.043, "Al": 0.042, "Si": 0.039, "O": 0.058, "N": 0.053}, "rms_displacement_by_axis_at_298_K_Å": {"Sr": {"a": 0.093, "b": 0.089, "c": 0.09}, "Al": {"a": 0.063, "b": 0.062, "c": 0.067}, "Si": {"a": 0.057, "b": 0.058, "c": 0.061}, "O": {"a": 0.092, "b": 0.094, "c": 0.082}, "N": {"a": 0.066, "b": 0.067, "c": 0.095}}}, "structure": {"cell": {"a": 4.934, "b": 8.066, "c": 11.311}, "sites": [["Sr", "4a", 0.0155, 0.0429, 0.164], ["Al", "4a", 0.0032, 0.1632, 0.8382], ["Al", "4a", 0.0143, 0.4715, 0.0427], ["Si", "4a", 0.0031, 0.2979, 0.5747], ["O", "4a", 0.0452, 0.3466, 0.9169], ["O", "4a", 0.1276, 0.2084, 0.6955], ["O", "4a", 0.1517, 0.3689, 0.1679], ["N", "4a", 0.169, 0.9804, 0.9044], ["N", "4a", 0.21, 0.6565, 0.9922]], "relaxed_in": "r²SCAN", "starting_structure": "a calculated one from the Materials Project"}, "ground_state": {"method": "r²SCAN", "program": "dft", "energy_above_hull_meV_per_atom": 3, "magnetic_order": "none"}, "notes_on_the_results": {"notes": ["The zone's boundary is listed only where a wave doubles the cell. The softest mode there has 47% of its kinetic energy on Sr, 18% on O, 16% on Al and 11% on N, and moves the atoms mostly along a."]}, "run_times": {"this_property": ["r²SCAN single point (36 atoms, 32 k-points): 51 s on 4 vCPUs (AMD EPYC).", "r²SCAN single point, 245 runs: from 12 s (36 atoms, 32 k-points) to 46 s (72 atoms, 16 k-points) on 16 vCPUs (AMD EPYC), summing to 1.7 h.", "r²SCAN DFPT permittivity and Born charges with their ground state (36 atoms, 24 k-points, further k-points of its own for the field's response): 30 s on 16 vCPUs (AMD EPYC).", "phonopy, phonon spectrum and thermal properties from given force constants (36 atoms): 7 s on 4 vCPUs (AMD EPYC).", "phonopy, phonon density of states from given force constants (36 atoms): 4 s on 4 vCPUs (AMD EPYC).", "phonopy, phonon dispersion from given force constants (36 atoms): 2 s on 4 vCPUs (AMD EPYC).", "Together these used 28 vCPU-hours."]}}